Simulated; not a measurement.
{"formula": "Cs2CeAg2Te4", "space_group": "C2/m", "property": "orbital make-up of the electronic states", "method": {"name": "r²SCAN+rVV10, with Löwdin's projections of the states", "program": "our DFT code", "known_error": "In our tests on 61 crystals, our DFT code and VASP agreed within 0.05 eV on a centre and 1 point on a share nine times in ten, but another choice of orbitals often changes a share by 10 to 60% of itself, and typically moves a centre by 0.1 eV, or by 0.3 for an early metal's d and 0.7 for a metal's p."}, "notes": ["Our DFT code projects the states on free atoms' orbitals, made orthogonal by Löwdin's method, and our own script averages over energy, so counts and shares are approximate.", "A shell's centre is the mean energy of the middle 80% of its filled states, over all its element's atoms, and its marks are the means around their 10% and 90% points. Its count includes its share of the bonds, so a formally empty shell has one too.", "Energies are from the valence-band top, and states are counted down to −12 eV, or −17 for Cs 5p, Ce 5d, Te 5s and Te 5p. A shell may have gaps between its marks, so its centre is a mean and needn't be a level. Weight in a distant band can pull a mark far out, and the centre too.", "The shares of the highest filled and the lowest empty state are means over any states that are degenerate with them. Those within 0.3 eV can differ, since a flatter band nearby can outweigh that state.", "The rest of the states lies in shells that aren't named, such as most elements' outer s, or in no orbital, as between the atoms. Most metals' empty p shells aren't projected on, so their neighbours' counts and shares take in part of that weight.", "The empty d shell of Cs isn't projected on, so the other atoms' shares take in part of that weight.", "The d shell of Ce is wide enough to take in part of the neighbours' states, so its weight in the filled states can be too high.", "These states are calculated without spin–orbit coupling, which would split Ce 4f, Cs 5p and Te 5p, and could mix or swap the make-up of the band edges.", "The remaining notes are on the crystal's structure and ground state.", "r²SCAN leaves the 4f electron of trivalent Ce at the Fermi level, which can make an insulator a metal. A partly filled 4f shell has several states in r²SCAN, and a calculation can end in one that is up to 0.1 eV per atom above the lowest.", "The ground state's two gaps alone don't show whether spin–orbit coupling has inverted the bands.", "r²SCAN+rVV10 puts Cu's and Ag's filled d levels too high, so such a compound's gap is typically 0.6 to 1.1 eV too narrow, and can close."], "caution": "The crystal's structure or ground state is in some doubt; see the notes after the results.", "values": {"filled_shells": {"Cs 5p": {"electrons_per_atom": 6.0, "centre_eV": -8.85, "lower_mark_eV": -9.1, "upper_mark_eV": -8.7}, "Ag 4d": {"electrons_per_atom": 9.9, "centre_eV": -4.0, "lower_mark_eV": -4.5, "upper_mark_eV": -2.4}, "Ce 5d": {"electrons_per_atom": 2.2, "centre_eV": null, "lower_mark_eV": null, "upper_mark_eV": -1.2}, "Ce 4f": {"electrons_per_atom": 1.1, "centre_eV": -0.9, "lower_mark_eV": -1.8, "upper_mark_eV": -0.3}, "Te 5s": {"electrons_per_atom": 1.8, "centre_eV": -10.69, "lower_mark_eV": -11.0, "upper_mark_eV": -8.6}, "Te 5p": {"electrons_per_atom": 4.7, "centre_eV": -1.99, "lower_mark_eV": -4.1, "upper_mark_eV": -0.7}}, "shares_within_0.3_eV_of_the_valence_band_top_percent": {"Te 5p": 63, "Ce 4f": 16, "Ag 4d": 14, "Ce 5d": 4, "the rest": 2}, "shares_within_0.3_eV_of_the_conduction_band_bottom_percent": {"Ce 4f": 96, "Te 5p": 2, "Ce 5d": 1, "the rest": 1}, "shares_of_the_highest_filled_state_percent": {"Te 5p": 53, "Ce 4f": 33, "Ag 4d": 12, "the rest": 1}, "shares_of_the_lowest_empty_state_percent": {"Ce 4f": 99, "Te 5p": 1}}, "structure": {"cell": {"a": 16.481, "b": 4.555, "c": 8.912, "beta": 108.51}, "sites": [["Cs", "4i", 0.1348, 0, 0.5683], ["Ag", "4i", 0.3185, 0, 0.0155], ["Ce", "2a", 0, 0, 0], ["Te", "4i", 0.1935, 0, 0.1808], ["Te", "4i", 0.486, 0, 0.2298]], "relaxed_in": "r²SCAN+rVV10", "starting_structure": "a calculated one from the Alexandria database"}, "ground_state": {"method": "r²SCAN+rVV10", "program": "our DFT code", "energy_above_hull_meV_per_atom": 0, "magnetic_order": "none"}, "notes_on_the_results": {"notes": ["Part of Ce 5d lies far down, among the s bands, which pull its lower mark down to −9.4 eV, and can pull its centre too, which comes out at −2.90 eV, so neither is given as a value.", "The highest energy at which Cs 5p holds most of the states is −8.62 eV, and the next band begins 3.90 eV above that.", "The remaining notes are on the crystal's structure and ground state.", "Its Ce comes out tetravalent, with no moment, which is doubtful in a compound without N, O, F or Cl: in our tests Ce was trivalent in all 30 such compounds that had a gap and a measured structure, though most of their formulas ask for that. So the real crystal, if it exists, may have moments on Ce, and then a narrower gap or none, whatever the method's usual error."]}, "run_times": {"this_property": ["Our DFT code, r²SCAN+rVV10 single point with density of states (9 atoms, 196 k-points, 1,183-point k-mesh for the density of states): 70 s on 16 vCPUs (Intel Xeon)."]}}